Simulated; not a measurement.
{"formula": "CsH2I", "space_group": "Pmmn", "property": "refractive index and optical absorption", "method": {"name": "r²SCAN with spin–orbit coupling, by independent particles, with the shift that would give HSE06's gap without the coupling, and without excitons, local fields or phonons", "program": "dft", "known_error": "In our tests it missed 15 measured gaps of compounds of Tl, Pb or Bi by 0.4 eV on average, mostly too low, and eight refractive indices were 4% too high."}, "notes": ["Each transition is smeared by 0.1 eV, which limits how well an onset is placed.", "The onsets rest on HSE06's gap, which is too narrow in such halides, and leave out excitons, which lower a real edge and so take back part of that error. In our tests on five, that gap lay from 1.5 eV under the measured edge of absorption to 0.3 above it.", "The remaining notes are on the crystal's structure and ground state.", "The gap in r²SCAN+rVV10 is typically 20 to 30% too narrow, by our tests.", "With spin–orbit coupling a gap in r²SCAN+rVV10 is usually too narrow, so it needn't be nearer the real one than the gap without."], "structure": {"origin_choice": 2, "cell": {"a": 5.42, "b": 5.599, "c": 7.929}, "sites": [["Cs", "2a", 0.25, 0.25, 0.2502], ["H", "4e", 0.25, 0.6833, 0.5316], ["I", "2a", 0.25, 0.25, 0.7724]], "relaxed_in": "r²SCAN+rVV10", "starting_structure": "a calculated one from the Alexandria database"}, "values": {"refractive_index_at_long_wavelengths": 1.69, "electronic_permittivity": 2.87, "refractive_index_at_589_nm": 1.73, "refractive_index_at_589_nm_by_polarisation": {"along a": 1.71, "along b": 1.76, "along c": 1.72}, "birefringence_at_long_wavelengths": 0.049, "birefringence_at_589_nm": 0.054, "abbe_number": 28, "onset_of_direct_absorption_at_1_per_μm_eV": 5.17, "onset_above_band_gap_eV": 0.04, "onset_of_direct_absorption_at_10_per_μm_eV": 5.65, "direct_absorption_at_589_nm_per_μm": 0, "efficiency_of_an_ideal_solar_cell_0.5_μm_thick_by_direct_absorption_percent": 0.0}, "ground_state": {"method": "r²SCAN+rVV10", "program": "dft", "energy_above_hull_meV_per_atom": 28, "magnetic_order": "none"}, "notes_on_the_results": {"notes": ["Every transition is moved up by 0.60 eV, which without the coupling would make the least direct gap 5.40 eV, as in HSE06. The coupling narrows r²SCAN's least direct gap by 0.28 eV, to 4.53 eV, which the shift makes 5.13 eV. It narrows r²SCAN's band gap by 0.25 eV, and the same change turns the 5.38 eV in HSE06 into 5.13 eV.", "Some polarisation reaches 1 per μm at 5.14 eV, and at 5.37 eV all of them do, a spread of 0.23 eV. By axis, it is first reached at 5.37 eV along a, 5.14 eV along b and 5.16 eV along c.", "Up to 12 eV, the mean ε₂, smoothed by 0.1 eV, has a peak of 4.0 at 7.9 eV.", "Without the coupling, by the same functional and shift, absorption would reach 1 per μm at 5.45 eV, which is 0.07 eV above its band gap of 5.38 eV; the spread between polarisations would be 0.19 eV; the index at 589 nm would be 1.73; the Abbe number would be 29.2; a film's efficiency would be 0.0%."]}, "run_times": {"this_property": ["r²SCAN single point, 2 runs (8 atoms): 5 s (36 k-points) and 9 s (150 k-points) on 4 vCPUs (Intel Xeon).", "r²SCAN single point with band energies, 2 runs (8 atoms, 36 k-points): 7 s (bands at 18 k-points) and 18 s (bands at 70 k-points) on 4 vCPUs (Intel Xeon).", "HSE06 single point with band energies (8 atoms, 24 k-points, bands at 4 k-points): 7 s on 16 vCPUs (Intel Xeon).", "r²SCAN+SOC single point with band energies (8 atoms, 36 k-points, with a search for the band edges over many further k-points): 7 s on 16 vCPUs (Intel Xeon).", "r²SCAN+SOC single point with independent-particle optics (8 atoms, 64 k-points, 4,096-point k-mesh for the optics, 142 bands): 4.5 min on 16 vCPUs (Intel Xeon).", "r²SCAN single point with independent-particle optics (8 atoms, 64 k-points, 4,096-point k-mesh for the optics, 71 bands): 49 s on 16 vCPUs (Intel Xeon).", "r²SCAN single point with independent-particle optics (8 atoms, 72 k-points, 36-point k-mesh for the optics, 71 bands, k·p interpolation between the k-points): 52 s on 4 vCPUs (Intel Xeon).", "Together these used 96 vCPU-minutes."]}}